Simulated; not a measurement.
{"material": "amorphous Si oxynitride with 95% N", "nominal_atomic_percent": {"N": 54.68, "O": 2.88, "Si": 42.45}, "how_its_cells_were_made": "The learned potential PET-MAD-S 1.6 cooled 6 melts of about 99 atoms (starting temperature 3500 to 4100 K) at 77 to 90 K/ps, with its pressure corrected to DFT's, to 45% of their starting temperature, and then to 300 K in a few ps. VASP, in r²SCAN+rVV10 without spin, then relaxed each glass's atoms and volume at 0 K. Springs kept the hot anions from pairing. So fast a quench leaves more disorder than a real glass has, and the composition may really crystallise or unmix.", "cell": "Number 2 of 6. One cell's values scatter about the glass's.", "atoms_in_the_cell": {"N": 54, "O": 3, "Si": 42}, "structure": {"method": "A learned potential's quench, last relaxed in r²SCAN+rVV10 by our DFT code.", "cubic_cell_side_angstrom": 10.28, "positions_angstrom": {"N": [[5.68, 7.1, 6.58], [9.06, 0.15, 9.23], [4.69, 5.41, 1.82], [9.59, 6.0, 9.36], [8.96, 5.67, 4.32], [0.79, 2.3, 2.17], [8.22, 5.77, 6.92], [9.57, 3.36, 5.93], [8.02, 4.3, 9.87], [4.85, 9.81, 2.9], [7.65, 9.13, 2.66], [5.9, 9.83, 7.88], [1.1, 3.89, 10.12], [8.88, 8.47, 5.02], [3.36, 6.4, 9.96], [3.82, 8.43, 5.66], [6.41, 10.1, 0.33], [0.11, 9.97, 1.64], [4.17, 3.72, 5.57], [5.47, 7.8, 1.21], [3.38, 2.88, 1.24], [2.96, 10.15, 0.99], [0.56, 1.12, 4.53], [2.01, 2.85, 7.27], [1.22, 7.18, 4.79], [1.98, 5.22, 2.19], [9.1, 0.69, 6.52], [9.54, 8.13, 7.65], [3.46, 0.9, 5.4], [1.76, 1.26, 9.72], [6.14, 7.17, 3.88], [7.51, 6.11, 1.6], [7.25, 1.9, 8.67], [5.13, 2.18, 6.97], [6.17, 9.56, 5.24], [9.85, 2.8, 8.54], [5.85, 3.41, 0.14], [8.5, 2.06, 3.76], [6.56, 6.72, 9.21], [8.75, 8.13, 0.23], [6.35, 3.48, 2.49], [1.17, 8.7, 9.62], [6.03, 4.52, 7.72], [3.59, 6.1, 4.39], [2.83, 7.6, 2.28], [4.14, 8.49, 9.16], [6.98, 3.8, 5.25], [4.51, 1.1, 9.34], [9.8, 7.23, 2.61], [1.56, 4.19, 4.8], [8.25, 1.96, 1.06], [9.06, 4.15, 1.92], [1.19, 9.42, 6.2], [2.15, 9.96, 3.46]], "O": [[0.53, 5.37, 7.09], [5.75, 1.69, 4.26], [2.25, 7.28, 7.56]], "Si": [[3.5, 2.32, 6.39], [9.35, 2.52, 2.27], [2.12, 6.55, 3.45], [6.7, 3.64, 9.03], [5.11, 9.79, 9.44], [9.7, 8.78, 9.24], [1.74, 3.61, 1.46], [4.97, 0.31, 4.46], [9.83, 7.19, 4.34], [8.93, 1.43, 8.06], [3.09, 4.63, 4.85], [7.26, 8.6, 4.27], [3.28, 9.26, 2.42], [1.91, 0.21, 5.06], [7.44, 3.56, 1.1], [8.45, 4.65, 5.61], [0.91, 0.7, 2.87], [4.92, 3.73, 1.49], [5.37, 8.83, 6.61], [5.97, 6.52, 2.24], [6.9, 2.73, 3.88], [9.74, 4.25, 9.6], [8.87, 5.69, 2.6], [6.65, 6.12, 7.58], [1.36, 10.08, 0.32], [9.63, 6.36, 7.7], [2.57, 7.75, 9.1], [0.88, 3.94, 6.29], [5.01, 7.18, 9.93], [2.17, 8.0, 6.09], [9.18, 8.65, 1.81], [6.14, 9.29, 1.81], [7.77, 0.82, 10.22], [8.04, 6.51, 10.22], [5.73, 1.23, 8.11], [3.19, 6.16, 1.35], [4.83, 7.08, 5.02], [1.25, 2.62, 8.87], [9.46, 1.82, 5.19], [9.7, 9.29, 6.34], [5.69, 3.63, 6.32], [3.31, 1.41, 0.24]]}}, "density": {"method": "The volume that VASP's r²SCAN+rVV10 gave after the learned potential's quench.", "known_error": "It was 4% from the measured density (root mean square) in 45 oxide glasses and dense films.", "g_per_cm3": 3.03}, "thermal_conductivity": {"method": "Calculated by the harmonic theory of Allen and Feldman, in r²SCAN+rVV10 without spin, by our plane-wave PAW DFT code. That relaxed the cell's atoms again at its volume, to 0.003 eV/Å, and found its force constants by perturbation theory, at 500 eV and Γ. They were interpolated to 4×4×4 wavevectors, with the long-ranged forces of the Born charges. A mode's diffusivity sums its couplings to the others by the heat flux, and we gave that sum's delta function a Gaussian's standard deviation of 1.9 meV, which is four spacings of the lower half of the modes. The modes have Bose–Einstein statistics, and the structure is frozen at every temperature. Anharmonicity, the long free paths of sound waves, any electrons' heat and a film's interfaces are left out.", "known_error": "It usually reads low, and it failed its check on films. For about 55 bulk oxide glasses at room temperature, it gave a median 0.8 of the measured value, and 0.65 to 1.1 for eight in ten. About a quarter of those were measured as diffusivities, which we multiplied by our own heat capacities. For 19 oxide and nitride films the median was 0.8 too, but that range was 0.5 to 1.6, and it predicted the changes between one laboratory's films no better than assuming none. In–Zn and In–Ga–Zn oxides read 0.45 to 0.75, and no oxide of Hf or Zr could be checked. Other temperatures are nearly unchecked, and the cold values can be much lower still, as Si₃N₄'s was at 100 K.", "cautions": ["Some of these results are doubtful; see the notes after them."], "at_300_k_w_per_m_k": 1.49, "along_x_y_and_z_at_300_k_w_per_m_k": [1.5, 1.43, 1.54], "by_temperature_w_per_m_k": {"100 K": 0.509, "150 K": 0.856, "200 K": 1.13, "250 K": 1.34, "300 K": 1.49, "400 K": 1.7, "500 K": 1.83, "600 K": 1.9}, "notes_on_the_results": {"cautions": ["In this cell, halving or doubling the Gaussian changes the value at 100 K by 17%."]}}, "dielectric_response": {"method": "Perturbation theory in r²SCAN+rVV10 by our DFT code, on a shifted 2×2×2 mesh, with the ions' part from the harmonic modes at Γ. One soft mode can dominate that part in a cell.", "known_error": "These weren't themselves checked against measurements. In 356 oxide cells both constants were a median 2% above those of a method in VASP, whose static constant erred by about 25% against measured oxides. That one was 1.6 to 1.8 times too high for five of nine films with much La or Zr, and only 0.4 to 0.6 of the four highest measured constants, those of Nb₂O₅, SrTa₂O₆, LaLuO₃ and a bismuth borate.", "electronic_dielectric_constant": 4.09, "static_dielectric_constant": 8.36, "mean_born_charges_e": {"N": -2.46, "O": -2.15, "Si": 3.32}}, "run_times": ["r²SCAN+rVV10 relaxation, perturbation theory with a field and Allen–Feldman sums in our DFT code (99 atoms): 329 s on 16 vCPUs (AMD EPYC)."]}